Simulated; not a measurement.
{"property": "core-level binding energies and their shifts (XPS)", "surface": "bare NiAl(110)", "species": "SiI4 (silicon tetraiodide), after a reaction on the surface. It is split into Si (bonded to the surface's Al and Ni) and 4 × I (bonded to the surface's Al and Ni). Within the adsorbate 4 I–Si bonds opened.", "structure_from": "r²SCAN+rVV10 in our DFT code relaxed it, after a search with a learned potential. That search was for the whole adsorbate and met this product on the way, so other products may lie lower, and the barrier to it wasn't calculated. In that functional it lies at -3.71 eV from the clean slab and the free adsorbate.", "series": ["Core levels of the products of the adsorption of the compounds SiX4 on bare NiAl(110), changing the ligands", "Core levels of the products of the adsorption of SiI4 on bare silicides and aluminides, changing the compound"], "slab": "The slab was cut from the bulk crystal, with 4 atomic layers. The lowest 2 are held at the bulk's places. Here its cell has 32 Ni, 32 Al, Si and 4 I in all, on 0.92 nm², which makes 1.08 of the added species per nm².", "definition": "A binding energy is the energy that takes one electron out of that atom's core shell, with the other electrons relaxed and the nuclei held, as in the main line of an X-ray photoelectron spectrum (XPS). It counts from the Fermi level. For a shift from a gas, the clean face's work function is added. A shift is this line less the other, so that a positive one is a higher binding energy. Its initial-state part is the change in the depth of the shell's Kohn–Sham level without a hole, and its final-state part is the rest, which is negative where the hole is better screened. Satellites, multiplets and vibrations are left out.", "method": "Plane-wave PAW DFT in VASP 6.6.1, in r²SCAN, RPBE and PBEsol, all on that one structure, with a cutoff of 450 eV, real-space projectors, Gaussian smearing of 0.15 eV, a Γ-centred 3×3 mesh, and the Coulomb kernel cut off across the vacuum. The PAW files are Ni, Al_GW, Si_GW and I. Each energy is the difference of two self-consistent total energies, with and without the hole (ΔSCF). The hole is spherical and has no spin, and the rest of the core is frozen. The runs have no spin. The electron goes to the Fermi level. Our own classical correction, for a charge and its mirror image with the calculated dipole, takes out the repulsion of the hole's periodic images. Charges are Bader's, from critic2, and count the hole's own. They're only a rough guide to a shift, since a hole makes its atom's basin swell, and the border between two atoms of one element moves easily. So a species' gain of Bader electrons overstates what the hole draws from the slab, most of all where its atom is bonded to the surface. A bond here is a distance within about 0.4 Å of the sum of two covalent radii.", "scale": "The calculation gives only differences, so each functional is made to match one measured line of each element, which no shift depends on: Si 2p3/2 at 107.1 eV in SiH4 gas (our estimate from the 107.3 eV that Ozaki et al., 2016 give for Si 2p, which we take for the doublet's centre); I 3d5/2 at 627.56 eV in HI gas (as given by Beach, 1985); Ni 2p3/2 at 852.8 eV from the Fermi level in NiAl (as given by Hsu et al., 1988); Al 2p3/2 at 72.7 eV from the Fermi level in aluminium (as given by Preobrajenski et al., 2021).", "known_errors": "Our lab check was on faces of metals, clean and with atoms or small molecules. r²SCAN missed 19 measured shifts of the substrate's own top atoms by 0.07 eV on average, or 20% of their mean size (RPBE by 0.06 eV and PBEsol by 0.06 eV), and by 0.1 at most, and had the right sign in 15 of the 15 of 0.2 eV or more. It missed 34 binding energies by 0.20 eV on average, or 0.05% (RPBE by 0.26 eV and PBEsol by 0.27 eV), and by 0.7 at most. In a change of those from one species or surface to another it missed by 0.29 eV, or 23% of the changes' mean size. That met our own marks. It had no case like this one, with such a species on this sort of substrate, so these values' errors may be larger. The scale of Al is set in a metallic crystal, and carries over to other materials less well. On such scales r²SCAN's binding energies of gases were off from measurements by -0.1 to +0.1 eV for Sn, -1.2 to -0.3 eV for Ti, -1.1 to -0.3 eV for Cr, +0.3 to +0.4 eV for Fe and +0.2 to +0.9 eV for Co (at most 0.3%), and no other element was tested. A distance between such a line and another element's has that error too, and shifts between like compounds should be surer. On the molecules by which we chose the PAW files, r²SCAN's shifts differed on average from those of all-electron PySCF, whose whole core relaxes, by 0.18 eV for Si (7%; 6 molecules; 0.11 eV in the final-state part alone), 0.05 eV for I (1%; 3 molecules; 0.32 eV in the final-state part alone), 0.08 eV for Ni (8%; 3 molecules; 0.23 eV in the final-state part alone) and 0.15 eV for Al (6%; 6 molecules; 0.09 eV in the final-state part alone). In tests on Al, Cu or Ru, a line moved by 0.02 eV on average and 0.07 at most with the holes twice as far apart, at the same coverage (6 holes, in PBEsol); by 0.01 eV on average and 0.02 at most with a finer k-mesh (6 holes, in PBEsol); by 0.04 eV on average and 0.14 at most with a cutoff of 600 eV and exact projectors (6 holes, in r²SCAN). At the top of a tall species the holes' distance moved one by 0.11 eV. No thicker slab of a metal was tested. No shift of a surface species from a free molecule was checked against measurements, and such a one also has the error of the face's vacuum level. The lines are for this coverage, and include the field of the species in the other cells. In three PBEsol tests outside metals, a quarter of the coverage moved a line by 0.14 to 0.37 eV, or 14 to 27% of the species' change to the vacuum level. A line also depends on its structure: bonds 0.02 Å shorter moved one molecule's Hf 4f by 0.22 eV.", "not_calculated": "The lines of 1 further sort of atom in or beside the species.", "substrate": {"about": "Its own lines are of a hole in a supercell of 128 atoms of the bulk crystal, at the slab's calculated lattice. The scales' crystals have lattices of their own, so even a pure metal's line can differ a little from the one that sets its scale.", "binding_energy_eV": {"Ni 2p3/2": {"r²SCAN": 852.87, "RPBE": 852.87, "PBEsol": 852.87}, "Al 2p3/2": {"r²SCAN": 72.42, "RPBE": 72.48, "PBEsol": 72.46}}, "clean_face's_work_function_eV": {"r²SCAN": 4.83, "RPBE": 4.62, "PBEsol": 4.81}, "work_function_with_the_species_in_r²SCAN_eV": 4.38}, "lines": [{"line": "Si 2p3/2", "atom": "Si1", "which_is": "Si, bonded to 2 Ni and Al of the surface", "atoms_like_it_with_itself": 1, "bond_lengths_ang": {"surface Ni": [2.2, 2.41], "surface Al": [2.65]}, "height_over_the_clean_face's_outermost_heavy_atom_ang": 1.7, "binding_energy_eV": {"r²SCAN": 98.58, "RPBE": 98.72, "PBEsol": 98.92}, "shifts": [{"from": "free SiI4's Si bonded to 4 I", "eV": {"r²SCAN": -5.39, "RPBE": -5.17, "PBEsol": -4.98}, "initial-state_part_in_r²SCAN_eV": -2.57, "final-state_part_in_r²SCAN_eV": -2.82}], "in_r²SCAN": {"bader_charge_without_and_with_the_hole_e": [-0.02, -0.67], "species'_gain_of_bader_electrons_with_the_hole": 1.62, "correction_for_the_hole's_images_already_included_eV": 0.0}}, {"line": "I 3d5/2", "atom": "I2", "which_is": "I, bonded to 2 Ni and Al of the surface", "atoms_like_it_with_itself": 3, "bond_lengths_ang": {"surface Ni": [2.66, 2.66], "surface Al": [2.81]}, "height_over_the_clean_face's_outermost_heavy_atom_ang": 2.1, "binding_energy_eV": {"r²SCAN": 619.92, "RPBE": 619.95, "PBEsol": 619.95}, "shifts": [{"from": "free SiI4's I bonded to Si", "eV": {"r²SCAN": -1.77, "RPBE": -1.86, "PBEsol": -1.75}, "initial-state_part_in_r²SCAN_eV": 0.88, "final-state_part_in_r²SCAN_eV": -2.65}], "in_r²SCAN": {"bader_charge_without_and_with_the_hole_e": [-0.43, -0.05], "species'_gain_of_bader_electrons_with_the_hole": 0.71, "range_of_the_like_atoms'_initial-state_shifts_from_this_one_eV": [-0.03, 0.07], "correction_for_the_hole's_images_already_included_eV": 0.0}}, {"line": "I 3d5/2", "atom": "I3", "which_is": "I, bonded to Ni and Al of the surface", "atoms_like_it_with_itself": 1, "bond_lengths_ang": {"surface Ni": [2.6], "surface Al": [2.97]}, "height_over_the_clean_face's_outermost_heavy_atom_ang": 2.4, "binding_energy_eV": {"r²SCAN": 619.25, "RPBE": 619.32, "PBEsol": 619.34}, "shifts": [{"from": "free SiI4's I bonded to Si", "eV": {"r²SCAN": -2.44, "RPBE": -2.49, "PBEsol": -2.36}, "initial-state_part_in_r²SCAN_eV": 0.11, "final-state_part_in_r²SCAN_eV": -2.55}], "in_r²SCAN": {"bader_charge_without_and_with_the_hole_e": [-0.49, -0.04], "species'_gain_of_bader_electrons_with_the_hole": 0.7, "correction_for_the_hole's_images_already_included_eV": -0.01}}, {"line": "Ni 2p3/2", "atom": "Ni4", "which_is": "surface Ni bonded to 6 Al and 4 Ni, and to Si and I of the species", "atoms_like_it_with_itself": 1, "bond_lengths_ang": {"Al": [2.44, 2.46, 2.51, 2.55, 2.57, 2.59], "Ni": [2.84, 2.86, 2.93, 2.98], "species Si": [2.41], "species I": [2.69]}, "height_over_the_clean_face's_outermost_heavy_atom_ang": 0.1, "binding_energy_eV": {"r²SCAN": 852.86, "RPBE": 852.84, "PBEsol": 852.83}, "shifts": [{"from": "the substrate's own line", "eV": {"r²SCAN": -0.01, "RPBE": -0.04, "PBEsol": -0.04}, "initial-state_part_in_r²SCAN_eV": 0.04, "final-state_part_in_r²SCAN_eV": -0.05}], "in_r²SCAN": {"bader_charge_without_and_with_the_hole_e": [-1.29, -0.52], "correction_for_the_hole's_images_already_included_eV": 0.0}}, {"line": "Al 2p3/2", "atom": "Al5", "which_is": "surface Al bonded to 6 Ni and 4 Al, and to I of the species", "atoms_like_it_with_itself": 4, "bond_lengths_ang": {"Ni": [2.43, 2.44, 2.44, 2.44, 2.52, 2.57], "Al": [2.8, 2.86, 2.88, 2.89], "species I": [2.81]}, "height_over_the_clean_face's_outermost_heavy_atom_ang": -0.1, "binding_energy_eV": {"r²SCAN": 72.7, "RPBE": 72.73, "PBEsol": 72.73}, "shifts": [{"from": "the substrate's own line", "eV": {"r²SCAN": 0.27, "RPBE": 0.26, "PBEsol": 0.28}, "initial-state_part_in_r²SCAN_eV": 0.49, "final-state_part_in_r²SCAN_eV": -0.22}], "in_r²SCAN": {"bader_charge_without_and_with_the_hole_e": [1.68, 0.05], "range_of_the_like_atoms'_initial-state_shifts_from_this_one_eV": [-0.02, 0.19], "correction_for_the_hole's_images_already_included_eV": 0.0}}, {"line": "Ni 2p3/2", "atom": "Ni6", "which_is": "surface Ni bonded to 6 Al and 4 Ni, and to Si of the species", "atoms_like_it_with_itself": 1, "bond_lengths_ang": {"Al": [2.42, 2.42, 2.42, 2.44, 2.47, 2.49], "Ni": [2.8, 2.8, 2.81, 2.84], "species Si": [2.2]}, "height_over_the_clean_face's_outermost_heavy_atom_ang": -0.2, "binding_energy_eV": {"r²SCAN": 853.07, "RPBE": 853.04, "PBEsol": 853.03}, "shifts": [{"from": "the substrate's own line", "eV": {"r²SCAN": 0.2, "RPBE": 0.17, "PBEsol": 0.16}, "initial-state_part_in_r²SCAN_eV": 0.26, "final-state_part_in_r²SCAN_eV": -0.06}], "in_r²SCAN": {"bader_charge_without_and_with_the_hole_e": [-1.98, -1.1], "correction_for_the_hole's_images_already_included_eV": 0.0}}, {"line": "Ni 2p3/2", "atom": "Ni7", "which_is": "surface Ni bonded to 6 Al and 4 Ni, and to I of the species", "atoms_like_it_with_itself": 6, "bond_lengths_ang": {"Al": [2.38, 2.42, 2.45, 2.47, 2.5, 2.52], "Ni": [2.74, 2.78, 2.86, 2.94], "species I": [2.6]}, "height_over_the_clean_face's_outermost_heavy_atom_ang": -0.2, "binding_energy_eV": {"r²SCAN": 852.81, "RPBE": 852.8, "PBEsol": 852.8}, "shifts": [{"from": "the substrate's own line", "eV": {"r²SCAN": -0.06, "RPBE": -0.07, "PBEsol": -0.08}, "initial-state_part_in_r²SCAN_eV": -0.15, "final-state_part_in_r²SCAN_eV": 0.09}], "in_r²SCAN": {"bader_charge_without_and_with_the_hole_e": [-1.6, -0.79], "range_of_the_like_atoms'_initial-state_shifts_from_this_one_eV": [-0.04, 0.05], "correction_for_the_hole's_images_already_included_eV": 0.0}}], "agreement_of_the_functionals": {"shifts_whose_sign_they_agree_on": 5, "shifts_whose_sign_they_disagree_on": 0, "other_shifts_within_0.1_eV_of_zero_in_one_or_more": 2, "their_mean_span": "0.11 eV, or 7% of the shifts' mean size"}, "clean_face's_top_atoms'_binding_energies_in_r²SCAN_eV": ["Al bonded to 6 Ni and 4 Al, 0.0 Å deep: 72.25", "Ni bonded to 6 Al and 4 Ni, 0.2 Å deep: 852.50", "Al bonded to 8 Ni and 6 Al, 2.1 Å deep: 72.27", "Ni bonded to 8 Al and 6 Ni, 2.1 Å deep: 852.83"], "structure": {"about": "In Å, with z along the outward normal. The atoms with lines are numbered, and the rest of the species and the slab's nearest atoms follow.", "cell_ang": [[11.43, 0.0, 0.0], [-5.715, 8.082, 0.0], [0.0, 0.0, 19.0]], "atoms": ["Si1 0.00 0.00 0.00", "I2 -6.05 -3.81 0.35", "I3 -1.66 -7.40 0.62", "Ni4 -1.73 -0.06 -1.68", "Al5 -3.18 -2.17 -1.84", "Ni6 1.09 -0.10 -1.91", "Ni7 -4.58 -0.08 -1.91", "I -3.42 -0.47 0.38", "I -0.35 -3.78 0.35", "Al -3.17 -0.09 -3.83", "Al 2.53 -0.08 -3.86", "Al -6.07 -0.08 -3.83", "Al -0.37 -0.09 -3.83", "Al -0.32 -2.06 -1.81", "Ni -1.75 -4.14 -1.88", "Ni -4.62 -2.10 -3.81", "Ni -1.75 -2.13 -3.82", "Ni -4.64 -4.13 -1.88", "Al -0.33 1.93 -1.78", "Al 2.47 -2.11 -1.81", "Al -0.35 -6.21 -1.76", "Al -3.24 -6.14 -1.73", "Al -6.07 -2.05 -1.84", "Al -3.18 1.99 -1.81", "Ni -1.81 -8.20 -1.85", "Ni 1.06 -4.16 -1.85", "Ni -7.49 -4.10 -1.87", "Ni -4.63 1.92 -3.79", "Ni 1.07 -2.12 -3.85", "Ni 1.07 1.93 -3.83", "Al -3.21 -4.15 -3.82", "Ni -1.76 1.94 -3.82"]}, "run_times": ["the ground state of a slab in VASP, in PBEsol and then RPBE and then r²SCAN (69 atoms): 713 s on 16 vCPUs (AMD EPYC).", "a core hole of a slab in VASP, in PBEsol and then RPBE and then r²SCAN, 7 runs (69 atoms): 1,051 to 1,960 s each on 16 vCPUs (AMD EPYC, Intel Xeon)."]}